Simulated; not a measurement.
{"formula": "NbNiAs", "space_group": "Pnma", "property": "Bader charges", "method": {"name": "r²SCAN, with Bader's analysis of the density", "program": "our DFT code", "known_error": "In our tests on over 100 crystals, our DFT code's and VASP's mean charges of an element differed by 0.01 e in the median, and by about 0.3 e at most, in perchlorates, where our DFT code's match a calculation with all the electrons."}, "notes": ["A Bader charge is not an oxidation state: in a salt it's usually smaller, and in an alloy it also counts how the atoms share the space.", "Our own script averages the atoms' charges, and gives any maximum of the density on a bond between two like atoms of a non-metal or metalloid to those atoms.", "Electrons between the atoms, as in an electride, count as an atom's unless the density has a maximum there."], "structure": {"cell": {"a": 6.315, "b": 3.699, "c": 7.258}, "sites": [["Nb", "4c", 0.0166, 0.25, 0.1637], ["Ni", "4c", 0.1615, 0.25, 0.575], ["As", "4c", 0.2903, 0.25, 0.8814]], "relaxed_in": "r²SCAN", "starting_structure": "a calculated one from the Materials Project"}, "values": {"mean_charges_e": {"Nb": 1.1, "Ni": -0.2, "As": -0.9}, "mean_basin_volumes_Å3": {"Nb": 14.2, "Ni": 11.6, "As": 16.6}}, "ground_state": {"method": "r²SCAN", "program": "our DFT code", "energy_above_hull_meV_per_atom": 0, "magnetic_order": "none"}, "run_times": {"this_property": ["Our DFT code, r²SCAN single point with Bader charges (12 atoms, 500 k-points): 46 s on 4 vCPUs (AMD EPYC)."]}}